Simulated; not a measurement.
{"formula": "NH4MnAs3S6", "space_group": "R3", "property": "electric field gradients and quadrupole couplings", "method": {"name": "r²SCAN", "program": "dft", "known_error": "In our tests on 74 crystals, none a known magnet or with a U, 83 quadrupole couplings lay typically 10% from the measured ones, but small ones can be far off, and in four salts with nearly degenerate d orbitals Fe's Mössbauer splittings were mostly 1.6 to 3 times too large."}, "notes": ["The gradients are for atoms at rest. Vzz is the tensor's principal value of largest size. A coupling is the size of eQVzz/h, for the isotope's tabulated quadrupole moment Q (Stone, IAEA, INDC(NDS)-0833, 2021). A site's number counts its element's sites in the structure's order.", "The gradients are those of the magnetic state, whose order, uneven filling of the orbitals or slight distortion can give a site a gradient or an asymmetry that the structure's symmetry forbids. Where it makes a site's atoms differ, the largest is given. An NQR line leaves out the hyperfine field of that order, which would split it.", "Our tests had no ²H, and no ¹⁴N in a molecule. Where water or a CH₃, NH₃ or NH₄ group turns, a measured coupling is an average, and can be far smaller.", "The remaining notes are on the crystal's structure and ground state.", "r²SCAN can choose the wrong magnetic order, or give one to a crystal that really has none."], "caution": "The crystal's structure or ground state is in some doubt; see the notes after the results.", "structure": {"cell": {"a": 9.262, "c": 11.117}, "sites": [["N", "3a", 0, 0, 0], ["H", "3a", 0, 0, 0.0922], ["H", "9b", 0.0488, 0.1214, 0.9707], ["Mn", "3a", 0, 0, 0.3807], ["As", "9b", 0.15, 0.4415, 0.3285], ["S", "9b", 0.0454, 0.8108, 0.5488], ["S", "9b", 0.1305, 0.4156, 0.9282]], "relaxed_in": "r²SCAN", "starting_structure": "a measured one from the Crystallography Open Database"}, "values": {"sites": {"N": {"Vzz_1e21_V_per_m2": 0.063, "asymmetry": 0.01, "isotope": "14N", "quadrupole_coupling_size_MHz": 0.031, "highest_NQR_line_MHz": 0.024}, "H1": {"Vzz_1e21_V_per_m2": 3.15, "asymmetry": 0.0, "isotope": "2H", "quadrupole_coupling_size_MHz": 0.217, "highest_NQR_line_MHz": 0.163}, "H2": {"Vzz_1e21_V_per_m2": 2.86, "asymmetry": 0.0, "isotope": "2H", "quadrupole_coupling_size_MHz": 0.197, "highest_NQR_line_MHz": 0.148}, "Mn": {"Vzz_1e21_V_per_m2": 0.93, "asymmetry": 0.01, "isotope": "55Mn", "quadrupole_coupling_size_MHz": 7.44, "highest_NQR_line_MHz": 2.23}, "As": {"Vzz_1e21_V_per_m2": -21.5, "asymmetry": 0.29, "Vzz_axis": "at 37° to its shortest bond (to S)", "isotope": "75As", "quadrupole_coupling_size_MHz": 162, "highest_NQR_line_MHz": 82.0}, "S1": {"Vzz_1e21_V_per_m2": -14.4, "asymmetry": 0.33, "isotope": "33S", "quadrupole_coupling_size_MHz": 24.1, "highest_NQR_line_MHz": 12.3}, "S2": {"Vzz_1e21_V_per_m2": 17.9, "asymmetry": 0.29, "isotope": "33S", "quadrupole_coupling_size_MHz": 30.1, "highest_NQR_line_MHz": 15.3}}}, "ground_state": {"method": "r²SCAN", "program": "dft", "energy_above_hull_meV_per_atom": 0, "magnetic_order": "antiferromagnetic"}, "notes_on_the_results": {"notes": ["By Löwdin's projections, As's p orbital along the axis of Vzz holds 1.12 electrons, and the two across it 0.83 each on average. These counts move charge from anions to cations, so they compare only between sites with like neighbours, and to about 0.03 electron. In our tests such counts followed large changes of a gradient, but not always those of about 10%.", "The remaining notes are on the crystal's structure and ground state.", "Without a U, the gap in r²SCAN of a compound with moments on an open d shell can be several times too narrow."]}, "run_times": {"this_property": ["r²SCAN single point with electric field gradients (30 atoms, 64 k-points, spin-polarised): 59 s on 16 vCPUs (AMD EPYC).", "r²SCAN single point (30 atoms, 64 k-points, spin-polarised): 65 s on 16 vCPUs (AMD EPYC).", "Together these used 33 vCPU-minutes."]}}